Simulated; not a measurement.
{"formula": "CaBiRuO6", "space_group": "P-31c", "property": "Bader charges", "method": {"name": "r²SCAN, with Bader's analysis of the density", "program": "our DFT code", "known_error": "In our tests on over 100 crystals, our DFT code's and VASP's mean charges of an element differed by 0.01 e in the median, and by about 0.3 e at most, in perchlorates, where our DFT code's match a calculation with all the electrons."}, "notes": ["A Bader charge is not an oxidation state: in a salt it's usually smaller, and in an alloy it also counts how the atoms share the space.", "Our own script averages the atoms' charges, and gives any maximum of the density on a bond between two like atoms of a non-metal or metalloid to those atoms.", "The values leave out spin–orbit coupling.", "The remaining notes are on the crystal's structure and ground state.", "The magnetic orders were compared without spin–orbit coupling, which is strong on Ru, and can change which is lowest.", "r²SCAN can choose the wrong magnetic order, or give one to a crystal that really has none."], "caution": "The crystal's structure or ground state is in some doubt; see the notes after the results.", "values": {"mean_charges_e": {"Ca": 1.67, "Bi": 2.53, "Ru": 2.16, "O": -1.06}, "mean_basin_volumes_Å3": {"Ca": 12.4, "Bi": 13.4, "Ru": 9.8, "O": 14.6}}, "structure": {"cell": {"a": 5.375, "c": 9.853}, "sites": [["Ca", "2b", 0, 0, 0], ["Bi", "2c", "1/3", "2/3", 0.25], ["Ru", "2d", "2/3", "1/3", 0.25], ["O", "12i", 0.0256, 0.3763, 0.6392]], "relaxed_in": "r²SCAN", "starting_structure": "a calculated one from the Alexandria database"}, "ground_state": {"method": "r²SCAN", "program": "our DFT code", "energy_above_hull_meV_per_atom": 30, "magnetic_order": "antiferromagnetic"}, "notes_on_the_results": {"notes": ["The remaining notes are on the crystal's structure and ground state.", "A non-collinear magnetic order, of which none was calculated, is likely to be lower.", "Without a U, the gap in r²SCAN of a compound with moments on an open d shell can be several times too narrow."]}, "run_times": {"this_property": ["Our DFT code, r²SCAN single point with Bader charges (36 atoms, 90 k-points, spin-polarised): 44 s on 16 vCPUs (AMD EPYC)."]}}